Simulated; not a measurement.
{"formula": "AgMn2InSe4", "space_group": "I-42m", "property": "magnetocrystalline anisotropy and orbital moments", "method": {"name": "r²SCAN with spin–orbit coupling, in the projected form, by second variation, without the spins' canting", "program": "dft", "known_error": "On insulators with first-row d³ or high-spin d⁵ ions in our tests, it missed the measured anisotropy by up to 0.35 meV per magnetic atom. On eight of those in the DFT code, second variation missed by up to 0.13 meV, which was half of that crystal's measured value, and gave the wrong sign for one with a tiny anisotropy. r²SCAN has no unique form for spins that can tilt. On 60 random magnets with small cells, in the DFT code but with older PAW data and coarser k-meshes, the spin–orbit part in its multicollinear form, which we trust less, differed from the projected form's by a median of 21%, and had the other sign for 6."}, "notes": ["The anisotropy is for 0 K, and includes the dipolar energy. We haven't tested the orbital moments against measurements.", "The remaining notes are on the crystal's structure and ground state.", "Without a U, the gap in r²SCAN+rVV10 of a compound with moments on an open d shell can be several times too narrow.", "r²SCAN+rVV10 can choose the wrong magnetic order, or give one to a crystal that really has none."], "caution": "Some of these results are doubtful; see the notes after them.", "values": {"anisotropy_constant_MJ_per_m3": -0.049, "anisotropy_energy_meV_per_magnetic_atom": -0.032, "easy_plane_at_right_angles_to": "c", "direction_is_clear_of_the_known_error": false, "orbital_moments_μB": {"spins along c": {"Mn": 0.012}, "spins along a": {"Mn": 0.012}}}, "structure": {"cell": {"a": 5.967, "c": 11.672}, "sites": [["Ag", "2a", 0, 0, 0], ["Mn", "4d", 0, 0.5, 0.25], ["In", "2b", 0, 0, 0.5], ["Se", "8i", 0.2469, 0.2469, 0.368]], "relaxed_in": "r²SCAN+rVV10", "starting_structure": "a guess, made by putting other elements into another crystal's structure, and relaxing or resizing it with learned potentials"}, "ground_state": {"method": "r²SCAN+rVV10", "program": "dft", "energy_above_hull_meV_per_atom": 13, "magnetic_order": "antiferromagnetic"}, "notes_on_the_results": {"notes": ["In the calculated order, spins are opposed in all of the Mn–Mn pairs at 4.22 Å and in all at 5.84 Å. The real crystal's pattern can be another.", "Spin–orbit coupling is added to the collinear state by second variation. In r²SCAN the spin moments within atomic spheres are Mn ±4.24 μB. Without spin–orbit coupling, and on a rough k-mesh, the gap is about 1.6 eV.", "The spins come out lying in the plane at right angles to c. Along c they cost 0.0316 meV per magnetic atom more, so K = −0.049 MJ/m³, to within about 0.007 from the k-points and their smearing. K is less than semilocal functionals usually miss by in an insulator, so which direction is easier isn't settled.", "In meV per magnetic atom, the energy along a less that along c is made of −0.055 from spin–orbit coupling in second variation and +0.023 from the dipolar fields between the atoms (without a sample's shape). Half the change in each element's spin–orbit energy is Ag −0.008, Mn −0.031, In −0.008, Se −0.008. That splits what two elements cause together equally between them, and would add up to the first part if second order were exact.", "Orbital moments are means over a site's atoms, projected on orthogonalised (Löwdin) atomic orbitals, in second variation, and positive where parallel to the atom's spin.", "The dipolar part is summed over the spin density of the run without spin–orbit coupling. It leaves out each atom's field on itself, taking an atom to be all the points that lie nearest to it. With touching spheres as the atoms, it would be +0.024 meV per magnetic atom, in place of +0.023.", "In its projected form, r²SCAN sees the spin density only along the direction that is being tested, so a tilt of the spins away from that direction has no exchange field. Symmetry lets the spins cant when they lie along some of these directions. The projected form leaves out the energy of that canting, which can exceed the whole anisotropy, and reverse its sign. Second variation in the multicollinear form, which includes canting but can also give an ion a false anisotropy, above all one of spin ½, would make the whole energy along a less that along c −0.041 meV per magnetic atom, in place of −0.032.", "The finest k-mesh has 600 points, with a smearing of 0.05 eV. The directions are compared by their free energies at that smearing. The PAW data and the cutoff, of 528 eV, are the defaults of the DFT code."]}, "run_times": {"this_property": ["r²SCAN single point (8 atoms, 75 k-points, spin-polarised): 16 s on 4 vCPUs (Intel Xeon).", "NumPy and SciPy, dipolar sum over the spin density: 4 s on 4 vCPUs (Intel Xeon).", "r²SCAN single point with force-theorem magnetic anisotropy, continued from the converged state, 2 runs (8 atoms, 75 k-points, 600-point k-mesh for the non-self-consistent bands, spin-polarised): 1.8 to 2.7 min each on 4 vCPUs (Intel Xeon).", "Together these used 19 vCPU-minutes."]}}